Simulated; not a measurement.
{"formula": "GdH3", "space_group": "P-3c1", "property": "orbital make-up of the electronic states", "method": {"name": "r²SCAN, with Löwdin's projections of the states", "program": "our DFT code", "known_error": "In our tests on 61 crystals, our DFT code and VASP agreed within 0.05 eV on a centre and 1 point on a share nine times in ten, but another choice of orbitals often changes a share by 10 to 60% of itself, and typically moves a centre by 0.1 eV, or by 0.3 for an early metal's d and 0.7 for a metal's p."}, "notes": ["Our DFT code projects the states on free atoms' orbitals, made orthogonal by Löwdin's method, and our own script averages over energy, so counts and shares are approximate.", "A shell's centre is the mean energy of the middle 80% of its filled states, over all its element's atoms, and its marks are the means around their 10% and 90% points. Its count includes its share of the bonds, so a formally empty shell has one too.", "r²SCAN puts Gd's filled 4f states about 3 eV too high, and its empty ones too low.", "Energies are from the valence-band top, and states are counted down to −12 eV, or −17 for Gd 5d. A shell may have gaps between its marks, so its centre is a mean and needn't be a level. Weight in a distant band can pull a mark far out, and the centre too.", "The shares of the highest filled and the lowest empty state are means over any states that are degenerate with them. Those within 0.3 eV can differ, since a flatter band nearby can outweigh that state.", "The rest of the states lies in shells that aren't named, such as most elements' outer s, or in no orbital, as between the atoms. Most metals' empty p shells aren't projected on, so their neighbours' counts and shares take in part of that weight.", "The d shell of Gd is wide enough to take in part of the neighbours' states, so its weight in the filled states can be too high.", "These states are calculated without spin–orbit coupling, which would split Gd 4f.", "The remaining notes are on the crystal's structure and ground state.", "r²SCAN can choose the wrong magnetic order, or give one to a crystal that really has none."], "caution": "The crystal's structure or ground state is in some doubt; see the notes after the results.", "values": {"filled_shells": {"Gd 5d": {"electrons_per_atom": 1.9, "centre_eV": -3.4, "lower_mark_eV": -5.0, "upper_mark_eV": -2.1}, "Gd 4f": {"electrons_per_atom": 7.1, "centre_eV": -4.67, "lower_mark_eV": -4.8, "upper_mark_eV": -4.5}, "H 1s": {"electrons_per_atom": 1.2, "centre_eV": -3.61, "lower_mark_eV": -5.6, "upper_mark_eV": -2.1}}, "shares_within_0.3_eV_of_the_valence_band_top_percent": {"H 1s": 75, "Gd 4f": 15, "Gd 5d": 8, "the rest": 2}, "shares_within_0.3_eV_of_the_conduction_band_bottom_percent": {"Gd 5d": 93, "H 1s": 3, "Gd 4f": 3, "the rest": 2}, "shares_of_the_highest_filled_state_percent": {"H 1s": 78, "Gd 4f": 18, "Gd 5d": 2, "the rest": 2}, "shares_of_the_lowest_empty_state_percent": {"Gd 5d": 94, "H 1s": 3, "Gd 4f": 2, "the rest": 1}}, "structure": {"cell": {"a": 6.432, "c": 6.694}, "sites": [["Gd", "6f", 0.3366, 0, 0.25], ["H", "2a", 0, 0, 0.25], ["H", "4d", "1/3", "2/3", 0.1893], ["H", "12g", 0.0278, 0.3498, 0.908]], "relaxed_in": "r²SCAN", "starting_structure": "a measured one from the Crystallography Open Database"}, "ground_state": {"method": "r²SCAN", "program": "our DFT code", "energy_above_hull_meV_per_atom": 0, "magnetic_order": "antiferromagnetic", "kind_of_order_is_decided_in_this_method": false}, "notes_on_the_results": {"notes": ["The remaining notes are on the crystal's structure and ground state.", "The magnetic order is undecided, since the lowest states are too close to rank with confidence.", "In r²SCAN, a gap as narrow as this crystal's is often half the real one, or less."]}, "run_times": {"this_property": ["Our DFT code, r²SCAN single point with density of states (24 atoms, 180 k-points, 900-point k-mesh for the density of states, spin-polarised): 68 s on 16 vCPUs (AMD EPYC)."]}}